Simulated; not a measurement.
{"formula": "Ag3AsSe3", "space_group": "R3c", "property": "effective masses", "method": {"name": "r²SCAN without spin–orbit coupling or phonons, as the bare bands' conductivity masses, averaged over each edge's carriers at 300 K", "program": "The DFT code and BoltzTraP2 26.3.1", "known_error": "In our tests against HSE06 with spin–orbit coupling, r²SCAN's mean masses were 8% off for the electrons of 12 semiconductors and 13% off for the holes of nine, which were mostly too light."}, "notes": ["A carrier's mass is the harmonic mean over directions.", "The distance to the next band is the least at one k-point, among the states within 0.1 eV of the edge.", "Coordinates of k are in the reciprocal axes of the conventional cell.", "The remaining notes are on the crystal's structure and ground state.", "A real form can lie above another if it is made at high pressure or temperature. DFT can also misrank two forms, as r²SCAN puts rutile above anatase, and hcp Co above bcc.", "r²SCAN puts Cu's and Ag's filled d levels too high, so such a compound's gap is typically 0.6 to 1.1 eV too narrow, and can close."], "caution": "The crystal's structure or ground state is in some doubt; see the notes after the results.", "structure": {"cell": {"a": 11.389, "c": 8.957}, "sites": [["Ag", "18b", 0.0306, 0.4071, 0], ["As", "6a", 0, 0, 0.1219], ["Se", "18b", 0.2132, 0.4517, 0.6569]], "relaxed_in": "r²SCAN", "starting_structure": "a measured one from the Crystallography Open Database"}, "values": {"electron_mass_mₑ": 0.44, "electron_masses_by_direction_mₑ": {"in the ab plane": 0.44, "along c": 0.45}, "electron_density_of_states_mass_mₑ": 0.99, "effective_density_of_conduction_states_at_300_K_per_cm3": 2.5e+19, "conduction_bottom_at": "near k = (0, 0, 0.64)", "distance_to_the_next_conduction_band_eV": 0.32, "hole_mass_mₑ": 0.49, "hole_masses_by_direction_mₑ": {"in the ab plane": 0.4, "along c": 0.94}, "hole_density_of_states_mass_mₑ": 0.51, "effective_density_of_valence_states_at_300_K_per_cm3": 9.3e+18, "valence_top_at": "Γ", "distance_to_the_next_valence_band_eV": 1.19}, "ground_state": {"method": "r²SCAN", "program": "dft", "energy_above_hull_meV_per_atom": 18, "magnetic_order": "none"}, "notes_on_the_results": {"notes": ["The remaining notes are on the crystal's structure and ground state.", "The crystal lies 18 meV per atom above another structure of this formula, in space group Pnma."]}, "run_times": {"this_property": ["r²SCAN single point with band energies, 2 runs (14 atoms, 28 k-points): 8 s (bands at 1 k-point) and 27 s (bands at 29 k-points) on 4 vCPUs (AMD EPYC).", "r²SCAN single point with band energies, 5 runs (14 atoms, 28 k-points): from 30 s (bands at 170 k-points) to 63 s (bands at 320 k-points) on 16 vCPUs (AMD EPYC), summing to 3.9 min.", "BoltzTraP2, band interpolation and Boltzmann transport (14 atoms, 3 bands, 655 irreducible k-points): 13 s on 4 vCPUs (Intel Xeon).", "Together these used 66 vCPU-minutes."]}}